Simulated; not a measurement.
{"formula": "YRhGe2", "space_group": "Immm", "property": "electric field gradients and quadrupole couplings", "method": {"name": "r²SCAN", "program": "dft", "known_error": "In our tests on 74 crystals, 83 quadrupole couplings of various elements lay typically 10% from the measured ones, and within 25% four times in five, though small ones can be far off."}, "notes": ["The gradients are for atoms at rest. Vzz is the tensor's principal value of largest size. A coupling is the size of eQVzz/h, for the isotope's tabulated quadrupole moment Q (Stone, IAEA, INDC(NDS)-0833, 2021). A site's number counts its element's sites in the structure's order."], "caution": "Some of these results are doubtful; see the notes after them.", "structure": {"cell": {"a": 4.271, "b": 8.854, "c": 15.916}, "sites": [["Y", "4g", 0, 0.2364, 0], ["Y", "4i", 0, 0, 0.206], ["Rh", "8l", 0, 0.2481, 0.3534], ["Ge", "4i", 0, 0, 0.4214], ["Ge", "4j", 0.5, 0, 0.0773], ["Ge", "8l", 0, 0.3464, 0.1983]], "relaxed_in": "r²SCAN", "starting_structure": "a calculated one from the Open Quantum Materials Database"}, "values": {"sites": {"Y1": {"Vzz_1e21_V_per_m2": 5.97, "asymmetry": 0.78}, "Y2": {"Vzz_1e21_V_per_m2": -2.51, "asymmetry": 0.42}, "Rh": {"Vzz_1e21_V_per_m2": -6.71, "asymmetry": 0.78}, "Ge1": {"Vzz_1e21_V_per_m2": -14.3, "asymmetry": 0.33, "Vzz_axis": "along b", "isotope": "73Ge", "quadrupole_coupling_size_MHz": 68.0, "highest_NQR_line_MHz": 11.2}, "Ge2": {"Vzz_1e21_V_per_m2": -5.79, "asymmetry": 0.56, "Vzz_axis": "along b", "isotope": "73Ge", "quadrupole_coupling_size_MHz": 27.5, "highest_NQR_line_MHz": 4.46}, "Ge3": {"Vzz_1e21_V_per_m2": 11.8, "asymmetry": 0.26, "Vzz_axis": "at 90° to its shortest bond (to Rh)", "isotope": "73Ge", "quadrupole_coupling_size_MHz": 56.0, "highest_NQR_line_MHz": 9.28}}}, "ground_state": {"method": "r²SCAN", "program": "dft", "energy_above_hull_meV_per_atom": 0, "magnetic_order": "none"}, "notes_on_the_results": {"notes": ["By Löwdin's projections, Ge1's p orbital along the axis of Vzz holds 1.06 electrons, and the two across it 0.86 each on average; Ge2's p orbital along the axis of Vzz holds 1.10 electrons, and the two across it 1.00 each on average; Ge3's p orbital along the axis of Vzz holds 0.82 electrons, and the two across it 0.99 each on average. These counts move charge from anions to cations, so they compare only between sites with like neighbours, and to about 0.03 electron. In our tests such counts followed large changes of a gradient, but not always those of about 10%.", "At Y1, Y2 and Rh, a coarser mesh of k-points may change the gradient by up to a quarter, or by 0.04 × 10²¹ V/m² where it is small.", "The remaining notes are on the crystal's structure and ground state.", "Learned potentials relaxed some other structures of this formula and put them higher, and DFT didn't calculate them, so one may still be lower."]}, "run_times": {"this_property": ["r²SCAN single point with electric field gradients, 2 runs (16 atoms): 13 s (288 k-points) and 21 s (640 k-points) on 16 vCPUs (AMD EPYC).", "r²SCAN single point (16 atoms, 288 k-points): 17 s on 16 vCPUs (AMD EPYC).", "Together these used 14 vCPU-minutes."]}}